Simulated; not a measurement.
{"formula": "Ta3W2Mo4", "space_group": "P-3m1", "property": "relaxed structure and formation energy", "method": {"name": "r²SCAN", "program": "dft", "known_error": "On alloys and other crystals with few anions or none in our tests, it missed measured formation enthalpies by 0.05 eV per atom and volumes by 1.5% on average. Its competing phases and elements may have used any of our builds. Put on one zero, their energies agreed within 0.13 meV per atom in nine of ten, but about one magnetic run in fifty ended in another state."}, "notes": ["A learned potential took the relaxation's first steps, and DFT finished it. No distortion of lower symmetry was looked for, except any that an order of spins or orbitals brings, so the crystal may be unstable against one.", "The values with spin–orbit coupling rest on a further run, with no atom moved. All the others leave it out.", "The hull is built from a list of measured and predicted phases of these elements, in the same method. Most of those were relaxed by a learned potential and then loosely by DFT, which in a few left the potential's cell as it was.", "In our tests the cohesive energies of 22 transition metals missed by 0.4 eV per atom on average, and a compound carries its elements' errors in proportion.", "The states at the Fermi level are averaged over about 0.1 eV.", "A label such as Ta1 counts that element's sites, in the structure's order.", "The formation energy is relative to bcc Ta, bcc W and bcc Mo.", "Our list of phases has no other structure of this formula, so none was compared."], "values": {"formation_energy_eV_per_atom": -0.137, "energy_above_hull_meV_per_atom": 33, "cohesive_energy_eV_per_atom": 7.06, "band_gap_eV": 0.0, "states_at_fermi_level_per_eV_per_atom": 0.4, "unenhanced_sommerfeld_coefficient_mJ_per_K2_per_mol_of_atoms": 0.94, "density_g_per_cm3": 14.63, "volume_Å3_per_atom": 16.32, "magnetic_order": "none", "formation_energy_with_spin_orbit_eV_per_atom": -0.138, "band_gap_with_spin_orbit_eV": 0.0, "states_at_fermi_level_with_spin_orbit_per_eV_per_atom": 0.41, "dimensions_of_bonding": 3, "is_polar": false, "nearest_neighbours_Å": {"Ta–Mo": 2.73, "W–Mo": 2.74}, "neighbours": {"Ta1": "8 Mo (6 at 2.76 and 2 at 2.78 Å) and 6 W at 3.18 Å", "Ta2": "7 Mo (1 at 2.73, 3 at 2.75 and 3 at 3.22 Å), 3 Ta at 2.80 Å and 4 W (1 at 2.86 and 3 at 3.18 Å)", "W": "7 Mo (1 at 2.74, 3 at 2.76 and 3 at 2.78 Å) and 7 Ta (1 at 2.86 and 6 at 3.18 Å)", "Mo1": "7 Ta (3 at 2.75, 1 at 2.78 and 3 at 3.22 Å), 4 Mo (1 at 2.76 and 3 at 3.20 Å) and 3 W at 2.78 Å", "Mo2": "4 Ta (1 at 2.73 and 3 at 2.76 Å), 4 W (1 at 2.74 and 3 at 2.76 Å) and 6 Mo (3 at 3.19 and 3 at 3.20 Å)"}, "lowest_mixture_of_other_formulas": [{"formula": "Ta3W2Mo3", "space_group": "Immm", "share_of_atoms": 0.593, "formation_energy_eV_per_atom": -0.181, "structure_is_by_analogy": true}, {"formula": "Ta2W3Mo4", "space_group": "P-3m1", "share_of_atoms": 0.222, "formation_energy_eV_per_atom": -0.131, "structure_is_from": "Alexandria"}, {"formula": "TaMo2", "space_group": "I4/mmm", "share_of_atoms": 0.185, "formation_energy_eV_per_atom": -0.182, "structure_is_from": "OQMD"}], "energy_above_that_mixture_meV_per_atom": 33}, "structure": {"cell": {"a": 4.514, "c": 8.325}, "sites": [["Ta", "1a", 0, 0, 0], ["Ta", "2d", "1/3", "2/3", 0.4382], ["W", "2d", "1/3", "2/3", 0.7813], ["Mo", "2c", 0, 0, 0.3342], ["Mo", "2d", "1/3", "2/3", 0.1103]], "relaxed_in": "r²SCAN", "before_relaxation": {"source": "a calculated one from the Alexandria database", "space_group": "P-3m1", "cell": {"a": 4.525, "c": 8.403}, "sites": [["Ta", "1a", 0, 0, 0], ["Ta", "2d", "1/3", "2/3", 0.4377], ["W", "2d", "1/3", "2/3", 0.7811], ["Mo", "2c", 0, 0, 0.334], ["Mo", "2d", "1/3", "2/3", 0.1102]]}}, "notes_on_the_results": {"notes": ["The relaxed crystal is itself among the listed phases, one from Alexandria.", "No lower state came from starting with parallel spins."]}, "run_times": {"relaxation_and_ground_state": ["The learned potential PET-MAD, first guess at the structure, which DFT may not use (9 atoms): 14 s on 4 vCPUs (AMD EPYC).", "r²SCAN single point, 5 runs (9 atoms): from 8 s (243 k-points, light settings) to 14 s (726 k-points) on 4 vCPUs (Intel Xeon), summing to 51 s.", "r²SCAN relaxation, 2 runs (9 atoms): 17 s (726 k-points, 4 steps) and 26 s (320 k-points, 6 steps) on 4 vCPUs (Intel Xeon).", "r²SCAN single point with band energies (9 atoms, 375 k-points, bands at 208 k-points): 32 s on 4 vCPUs (AMD EPYC).", "r²SCAN single point with density of states (9 atoms, 196 k-points, 1,568-point k-mesh for the density of states): 13 s on 4 vCPUs (Intel Xeon 6975P-C).", "r²SCAN+SOC single point with density of states (9 atoms, 196 k-points, 1,568-point k-mesh for the density of states): 67 s on 4 vCPUs (Intel Xeon 6975P-C).", "Together these used 15 vCPU-minutes."]}}